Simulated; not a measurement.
{"formula": "Sr2MgRhZn6", "space_group": "R-3m", "property": "plasma frequency and Fermi velocity", "method": {"name": "r²SCAN", "program": "The DFT code and BoltzTraP2 26.3.1", "known_error": "In our tests on 28 metals, its plasma frequencies missed the measured ones by 13% in the median and were mostly too high, most of all in the magnets Fe and FeSn, at 1.7 and 2.6 times the measured."}, "notes": ["BoltzTraP2 interpolated the bands from 2891 irreducible k-points. The sums over the Fermi surface are at 300 K, without spin–orbit coupling. The plasma frequency is Drude's, unscreened. All electrons are taken to have one mean free path λ, which isn't calculated. Correlations that make electrons heavier are left out."], "structure": {"cell": {"a": 6.52, "c": 35.25}, "sites": [["Sr", "6c", 0, 0, 0.104], ["Sr", "6c", 0, 0, 0.2777], ["Mg", "6c", 0, 0, 0.4268], ["Rh", "3a", 0, 0, 0], ["Rh", "3b", 0, 0, 0.5], ["Zn", "18h", 0.1286, 0.8714, 0.1904], ["Zn", "18h", 0.1348, 0.8652, 0.6391]], "relaxed_in": "r²SCAN", "starting_structure": "a calculated one from the Alexandria database"}, "values": {"plasma_frequency_eV": 2.65, "rms_fermi_velocity_1e5_m_per_s": 3.29, "resistivity_times_mean_free_path_1e-16_ohm_m2": 25.1, "lowest_plasma_frequency_eV": 2.1, "highest_plasma_frequency_eV": 2.89, "resistivity_times_mean_free_path_along_best_axis_1e-16_ohm_m2": 21.9, "resistivity_times_mean_free_path_along_worst_axis_1e-16_ohm_m2": 35.6}, "ground_state": {"method": "r²SCAN", "program": "dft", "energy_above_hull_meV_per_atom": 70, "magnetic_order": "none"}, "notes_on_the_results": {"notes": ["The plasma frequency is 2.89 eV in the ab plane and 2.10 along c, with a root mean square of 2.65. On their own k-mesh, these sums have 0.54 states per eV and atom at the Fermi level.", "The resistivity times λ is 21.9 × 10⁻¹⁶ Ω m² in the ab plane and 35.6 along c, with a harmonic mean of 25.1."]}, "run_times": {"this_property": ["r²SCAN single point with band energies, 12 runs (20 atoms, 108 k-points): from 16 s (bands at 28 k-points) to 4.2 min (bands at 1,445 k-points) on 16 vCPUs (Intel Xeon), summing to 22 min.", "BoltzTraP2, band interpolation and Boltzmann transport, 6 runs (20 atoms, 9 bands): from 2 s (144 irreducible k-points) to 48 s (2,891 irreducible k-points) on 4 vCPUs (Intel Xeon), summing to 75 s.", "Together these used 5.9 vCPU-hours."]}}